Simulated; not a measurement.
{"formula": "Ca2AgAu3Ge4", "space_group": "P-4m2", "property": "plasma frequency and Fermi velocity", "method": {"name": "r²SCAN", "program": "The DFT code and BoltzTraP2 26.3.1", "known_error": "In our tests on 28 metals, its plasma frequencies missed the measured ones by 13% in the median and were mostly too high, most of all in the magnets Fe and FeSn, at 1.7 and 2.6 times the measured."}, "notes": ["BoltzTraP2 interpolated the bands from 654 irreducible k-points. The sums over the Fermi surface are at 300 K, without spin–orbit coupling. The plasma frequency is Drude's, unscreened. All electrons are taken to have one mean free path λ, which isn't calculated. Correlations that make electrons heavier are left out."], "structure": {"cell": {"a": 4.338, "c": 10.92}, "sites": [["Ca", "2g", 0, 0.5, 0.2418], ["Ag", "1a", 0, 0, 0], ["Au", "1b", 0.5, 0.5, 0], ["Au", "2g", 0, 0.5, 0.6364], ["Ge", "1c", 0.5, 0.5, 0.5], ["Ge", "1d", 0, 0, 0.5], ["Ge", "2g", 0, 0.5, 0.8635]], "relaxed_in": "r²SCAN", "starting_structure": "a calculated one from the Alexandria database"}, "values": {"plasma_frequency_eV": 5.08, "rms_fermi_velocity_1e5_m_per_s": 7.97, "resistivity_times_mean_free_path_1e-16_ohm_m2": 15.7, "lowest_plasma_frequency_eV": 4.77, "highest_plasma_frequency_eV": 5.22, "resistivity_times_mean_free_path_along_best_axis_1e-16_ohm_m2": 14.4, "resistivity_times_mean_free_path_along_worst_axis_1e-16_ohm_m2": 19.4}, "ground_state": {"method": "r²SCAN", "program": "dft", "energy_above_hull_meV_per_atom": 75, "magnetic_order": "none"}, "notes_on_the_results": {"notes": ["The plasma frequency is 5.22 eV in the ab plane and 4.77 along c, with a root mean square of 5.08. On their own k-mesh, these sums have 0.32 states per eV and atom at the Fermi level.", "The resistivity times λ is 14.4 × 10⁻¹⁶ Ω m² in the ab plane and 19.4 along c, with a harmonic mean of 15.7."]}, "run_times": {"this_property": ["r²SCAN single point with band energies (10 atoms, 256 k-points, bands at 50 k-points): 30 s on 4 vCPUs (AMD EPYC).", "r²SCAN single point with band energies, 6 runs (10 atoms, 256 k-points): from 16 s (bands at 105 k-points) to 39 s (bands at 320 k-points) on 16 vCPUs (AMD EPYC), summing to 3.0 min.", "BoltzTraP2, band interpolation and Boltzmann transport, 4 runs (10 atoms): from 7 s (6 bands, 50 irreducible k-points) to 14 s (6 bands, 654 irreducible k-points) on 4 vCPUs (AMD EPYC), summing to 42 s.", "Together these used 52 vCPU-minutes."]}}